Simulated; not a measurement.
{"formula": "Ag6TaVS8", "space_group": "P-4m2", "property": "orbital make-up of the electronic states", "method": {"name": "r²SCAN+rVV10, with Löwdin's projections of the states", "program": "our DFT code", "known_error": "In our tests on 61 crystals, our DFT code and VASP agreed within 0.05 eV on a centre and 1 point on a share nine times in ten, but another choice of orbitals often changes a share by 10 to 60% of itself, and typically moves a centre by 0.1 eV, or by 0.3 for an early metal's d and 0.7 for a metal's p."}, "notes": ["Our DFT code projects the states on free atoms' orbitals, made orthogonal by Löwdin's method, and our own script averages over energy, so counts and shares are approximate.", "A shell's centre is the mean energy of the middle 80% of its filled states, over all its element's atoms, and its marks are the means around their 10% and 90% points. Its count includes its share of the bonds, so a formally empty shell has one too.", "The shares of the highest filled and the lowest empty state are means over any states that are degenerate with them. Those within 0.3 eV can differ, since a flatter band nearby can outweigh that state.", "The rest of the states lies in shells that aren't named, such as most elements' outer s, or in no orbital, as between the atoms. Most metals' empty p shells aren't projected on, so their neighbours' counts and shares take in part of that weight.", "These states are calculated without spin–orbit coupling, which would split Ta 5d.", "The remaining notes are on the crystal's structure and ground state.", "r²SCAN+rVV10 puts Cu's and Ag's filled d levels too high, so such a compound's gap is typically 0.6 to 1.1 eV too narrow, and can close."], "structure": {"cell": {"a": 8.437, "c": 5.973}, "sites": [["Ag", "1a", 0, 0, 0], ["Ag", "1b", 0.5, 0.5, 0], ["Ag", "4i", 0.2479, 0.2479, 0.5], ["Ta", "1c", 0.5, 0.5, 0.5], ["V", "1d", 0, 0, 0.5], ["S", "4j", 0.2159, 0, 0.2827], ["S", "4k", 0.2738, 0.5, 0.2752]], "relaxed_in": "r²SCAN+rVV10", "starting_structure": "a calculated one from the Open Quantum Materials Database"}, "values": {"filled_shells": {"Ag 4d": {"electrons_per_atom": 9.7, "centre_eV": -3.9, "lower_mark_eV": -5.3, "upper_mark_eV": -1.9}, "Ta 5d": {"electrons_per_atom": 3.8, "centre_eV": null, "lower_mark_eV": null, "upper_mark_eV": -2.1}, "V 3d": {"electrons_per_atom": 3.8, "centre_eV": -3.05, "lower_mark_eV": -6.6, "upper_mark_eV": -1.8}, "S 3p": {"electrons_per_atom": 4.7, "centre_eV": -3.32, "lower_mark_eV": -5.4, "upper_mark_eV": -0.7}}, "shares_within_0.3_eV_of_the_valence_band_top_percent": {"S 3p": 68, "Ag 4d": 29, "the rest": 3}, "shares_within_0.3_eV_of_the_conduction_band_bottom_percent": {"V 3d": 69, "S 3p": 21, "Ag 4d": 5, "the rest": 4}, "shares_of_the_highest_filled_state_percent": {"S 3p": 69, "Ag 4d": 30, "the rest": 2}, "shares_of_the_lowest_empty_state_percent": {"V 3d": 79, "S 3p": 12, "Ag 4d": 5, "the rest": 5}}, "ground_state": {"method": "r²SCAN+rVV10", "program": "our DFT code", "energy_above_hull_meV_per_atom": 46, "magnetic_order": "none"}, "notes_on_the_results": {"notes": ["Part of Ta 5d lies far down, among the s bands, which pull its lower mark down to −9.4 eV, and can pull its centre too, which comes out at −3.72 eV, so neither is given as a value.", "Energies are from the valence-band top, and states are counted down to −12 eV, or −17 for Ta 5d, V 3d and S 3p. A shell may have gaps between its marks, so its centre is a mean and needn't be a level. Weight in a distant band can pull a mark far out, and the centre too."]}, "run_times": {"this_property": ["Our DFT code, r²SCAN+rVV10 single point with density of states (16 atoms, 45 k-points, 490-point k-mesh for the density of states): 41 s on 16 vCPUs (AMD EPYC)."]}}